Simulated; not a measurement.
{"formula": "Ba2ZnAs2", "space_group": "Cmc2_1", "property": "Bader charges", "method": {"name": "r²SCAN+rVV10, with Bader's analysis of the density", "program": "our DFT code", "known_error": "In our tests on over 100 crystals, our DFT code's and VASP's mean charges of an element differed by 0.01 e in the median, and by about 0.3 e at most, in perchlorates, where our DFT code's match a calculation with all the electrons."}, "notes": ["Sites are numbered by element in the order of the structure's list, and are given only where an element's atoms differ by 0.05 e or more.", "A Bader charge is not an oxidation state: in a salt it's usually smaller, and in an alloy it also counts how the atoms share the space.", "Our own script averages the atoms' charges, and gives any maximum of the density on a bond between two like atoms of a non-metal or metalloid to those atoms."], "caution": "The crystal's structure or ground state is in some doubt; see the notes after the results.", "values": {"mean_charges_e": {"Ba": 1.31, "Zn": 0.31, "As": -1.47}, "charges_of_unlike_sites_e": {"As1": -1.4, "As2": -1.54}, "mean_basin_volumes_Å3": {"Ba": 29.5, "Zn": 19.2, "As": 39.8}}, "structure": {"cell": {"a": 4.396, "b": 18.199, "c": 7.888}, "sites": [["Ba", "4a", 0, 0.0289, 0], ["Ba", "4a", 0, 0.2093, 0.3158], ["Zn", "4a", 0, 0.3836, 0.0979], ["As", "4a", 0, 0.1608, 0.7201], ["As", "4a", 0, 0.4258, 0.799]], "relaxed_in": "r²SCAN+rVV10", "starting_structure": "a calculated one from the Open Quantum Materials Database"}, "ground_state": {"method": "r²SCAN+rVV10", "program": "our DFT code", "energy_above_hull_meV_per_atom": 38, "magnetic_order": "none"}, "notes_on_the_results": {"notes": ["The remaining notes are on the crystal's structure and ground state.", "The crystal's relaxation moved far from the starting structure.", "The crystal lies 38 meV per atom above another structure of this formula, a measured one (COD 4315625) in space group Ibam.", "In r²SCAN+rVV10, a gap as narrow as this crystal's is often half the real one, or less."]}, "run_times": {"this_property": ["Our DFT code, r²SCAN+rVV10 single point with Bader charges (10 atoms, 120 k-points): 45 s on 4 vCPUs (AMD EPYC)."]}}